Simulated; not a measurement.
{"material": "amorphous Hf₈₆Zr₁₄ oxide", "family": "amorphous high-κ oxides", "design": {"base": "Hf", "second": "Zr", "second_percent": 14, "third": null, "third_percent": 0, "fourth": null, "fourth_percent": 0, "nitrogen": 0}, "nominal_atomic_percent": {"Hf": 28.67, "O": 66.67, "Zr": 4.67}, "method": "One cell of this glass, which learned potentials quenched from the melt and DFT then relaxed. One cell's values scatter about the glass's. Springs kept the hot anions from pairing. So fast a quench leaves more disorder than a real glass has, and the composition may really crystallise or unmix. VASP then calculated the cells in r²SCAN+rVV10 at one k-point, without spin. A cell counts as relaxed if no force is over 0.15 eV/Å. A learned potential proposes how the ions follow a strain or a field, and directions in which it slides are pinned. That can leave one cell's modulus a fifth too high. The moduli are Voigt's averages, an upper bound. Neighbours are counted within 1.32 times the cation's usual distance to its three nearest anions, and their means are over the cations. The mean bond length averages each kind of bond's median. The formation energy is from the elements' crystals and molecules, whose runs had their own cutoff and k-meshes, with no correction. The electrons' responses are plain r²SCAN's. The spectrum is of independent electrons on a finer mesh, with the empty bands raised by HSE06's shift. Tauc's line is fitted where α is 30,000 to 200,000 per cm, and no gap is given where it ends well below the cells' lowest transitions. The index is at 633 nm, from ε∞ in a finite field, with that spectrum's dispersion.", "check_against_measurements": {"summary": "Against measurements on dense films and bulk glasses of oxides and oxynitrides, this method's mean error, and its root-mean-square error in a change, were: density 1% low and 5% (45 cases); Young's modulus 18% low and 21% (29 cases); index 1% high and 3% (34 cases); dielectric constant κ 3% low and 37% (76 cases); Tauc gap 13% low and 23% (31 cases, and 1 with no value). Over amorphous materials of all sorts, they were 1% high and 2% for 50 bond lengths, and 1% high and 13% for 53 coordination numbers. No formation energy or thermal conductivity was compared.", "properties": {"density": {"bar": "met", "least_change_taken_as_resolved": "12%"}, "Young's modulus": {"bar": "missed, with an error in a change of 21% (23% among films), against a bar of 11% and 64% for predicting no change", "least_change_taken_as_resolved": "26%"}, "refractive index": {"bar": "missed, with an error in a change of 4.1% among films, against a bar of 3.5% and 19% for predicting no change", "least_change_taken_as_resolved": "7%"}, "dielectric constant κ": {"bar": "missed, with an error in a change of 37% (45% among films), against a bar of 15% and 90% for predicting no change", "least_change_taken_as_resolved": "57%"}, "Tauc gap": {"bar": "missed, with an error in a change of 23%, against a bar of 9% and 39% for predicting no change", "least_change_taken_as_resolved": "26%"}, "mean bond length": {"bar": "missed, with an error in a change of 2.7% among films, against a bar of 2% and 22% for predicting no change", "least_change_taken_as_resolved": "4%"}, "mean coordination number": {"bar": "missed, with an error in a change of 13% (15% among films), against a bar of 10% and 69% for predicting no change", "least_change_taken_as_resolved": "17%"}}}, "atoms_in_the_cell": {"Hf": 29, "O": 66, "Zr": 4}, "density_g_per_cm3": 9.139, "youngs_modulus_gpa": 129.196, "mean_coordination": 6.424, "mean_bond_length_angstrom": 2.112, "formation_energy_ev_per_atom": -3.717, "static_dielectric_constant": 20.582, "refractive_index": 2.122, "tauc_gap_ev": 5.397, "bulk_modulus_gpa": 131.192, "shear_modulus_gpa": 48.356, "electronic_dielectric_constant": 4.372, "hse06_gap_between_levels_at_gamma_ev": 5.4, "failures": [], "structure_from_the_learned_potential": {"cubic_cell_side_angstrom": 10.65, "positions_angstrom": {"Hf": [[3.615, 0.387, 3.241], [1.807, 7.863, 7.872], [9.339, 8.435, 5.189], [7.177, 8.936, 3.08], [0.526, 1.623, 9.092], [9.323, 2.247, 6.693], [8.721, 3.731, 10.057], [3.062, 9.889, 0.234], [6.584, 7.977, 7.164], [6.258, 1.717, 1.688], [1.067, 10.451, 5.777], [7.158, 4.916, 1.775], [3.648, 4.408, 2.153], [9.34, 9.592, 8.721], [3.797, 2.188, 10.11], [2.284, 4.592, 8.269], [5.835, 5.298, 8.93], [9.905, 5.272, 6.808], [10.538, 5.202, 2.786], [4.292, 8.602, 5.09], [6.793, 1.61, 8.503], [9.238, 0.919, 3.628], [2.259, 6.655, 0.193], [3.874, 0.358, 7.184], [6.056, 1.897, 5.135], [2.248, 6.017, 5.1], [6.656, 8.952, 10.526], [4.692, 7.417, 2.126], [1.023, 1.82, 1.578]], "O": [[8.096, 10.085, 4.465], [10.588, 2.822, 10.572], [5.798, 5.729, 3.099], [5.481, 3.656, 1.578], [8.92, 7.96, 3.244], [8.561, 3.968, 6.038], [2.26, 9.793, 7.345], [2.727, 4.297, 6.347], [6.222, 7.492, 9.081], [7.129, 5.38, 10.477], [2.908, 4.339, 3.977], [2.161, 1.758, 3.429], [4.235, 4.08, 9.224], [2.371, 1.395, 6.108], [3.711, 6.973, 3.909], [8.385, 5.066, 3.418], [5.864, 1.787, 10.269], [2.361, 2.559, 8.66], [3.998, 0.258, 9.208], [10.429, 10.62, 9.901], [7.007, 3.645, 8.693], [4.996, 1.859, 3.358], [0.227, 3.402, 7.47], [6.279, 5.948, 7.008], [1.742, 5.394, 1.812], [7.307, 10.299, 9.073], [7.478, 1.866, 3.543], [4.292, 0.71, 1.28], [4.105, 5.945, 0.853], [3.12, 7.428, 6.277], [2.73, 8.121, 1.711], [9.368, 5.205, 0.988], [7.576, 1.334, 6.461], [1.916, 10.411, 1.947], [5.021, 9.193, 7.002], [0.321, 7.518, 1.039], [2.803, 3.054, 1.025], [0.412, 4.762, 4.931], [10.592, 9.886, 4.102], [2.549, 9.587, 4.435], [4.666, 0.211, 5.186], [10.401, 0.458, 7.342], [3.15, 6.394, 8.823], [0.396, 8.566, 6.231], [8.32, 8.932, 6.945], [7.076, 10.33, 1.579], [10.48, 1.695, 5.069], [1.977, 1.031, 10.485], [8.898, 2.05, 8.755], [10.494, 7.916, 8.642], [5.235, 1.848, 7.24], [0.202, 3.272, 2.801], [4.742, 8.753, 0.401], [9.186, 5.323, 8.726], [2.136, 8.502, 9.804], [5.015, 9.218, 3.176], [6.71, 7.61, 1.566], [5.94, 3.822, 5.173], [8.759, 6.576, 5.796], [6.362, 7.785, 4.989], [10.032, 0.741, 1.919], [7.836, 3.009, 1.075], [1.121, 6.064, 7.049], [0.823, 7.007, 3.856], [8.582, 8.342, 10.235], [0.954, 5.574, 9.759]], "Zr": [[9.789, 6.708, 10.198], [7.002, 5.44, 4.954], [1.652, 3.026, 4.977], [0.907, 8.634, 2.631]]}}, "structure_relaxed_by_dft": {"cubic_cell_side_angstrom": 10.623, "positions_angstrom": {"Hf": [[3.595, 0.394, 3.229], [1.808, 7.836, 7.85], [9.321, 8.41, 5.172], [7.157, 8.916, 3.079], [0.541, 1.596, 9.055], [9.296, 2.24, 6.678], [8.701, 3.716, 10.035], [3.062, 9.858, 0.231], [6.559, 7.974, 7.145], [6.245, 1.723, 1.691], [1.067, 10.431, 5.749], [7.139, 4.932, 1.759], [3.649, 4.399, 2.172], [9.316, 9.569, 8.689], [3.799, 2.185, 10.108], [2.29, 4.558, 8.257], [5.801, 5.311, 8.91], [9.89, 5.258, 6.786], [10.493, 5.195, 2.78], [4.268, 8.593, 5.082], [6.774, 1.619, 8.475], [9.221, 0.933, 3.603], [2.26, 6.628, 0.195], [3.848, 0.372, 7.196], [6.02, 1.877, 5.127], [2.238, 6.008, 5.077], [6.651, 8.946, 10.509], [4.675, 7.402, 2.121], [1.015, 1.824, 1.564]], "O": [[8.074, 10.063, 4.452], [10.576, 2.809, 10.53], [5.76, 5.704, 3.096], [5.466, 3.653, 1.557], [8.918, 7.944, 3.218], [8.535, 3.961, 6.021], [2.248, 9.772, 7.33], [2.726, 4.287, 6.336], [6.217, 7.478, 9.058], [7.126, 5.386, 10.434], [2.886, 4.326, 3.979], [2.135, 1.756, 3.432], [4.22, 4.056, 9.221], [2.362, 1.392, 6.097], [3.685, 6.96, 3.89], [8.364, 5.064, 3.408], [5.862, 1.776, 10.245], [2.388, 2.511, 8.609], [4.007, 0.244, 9.206], [10.42, 10.58, 9.877], [6.979, 3.646, 8.678], [4.962, 1.881, 3.353], [0.252, 3.387, 7.425], [6.245, 5.944, 6.989], [1.743, 5.37, 1.818], [7.291, 10.273, 9.042], [7.44, 1.849, 3.533], [4.292, 0.704, 1.279], [4.104, 5.922, 0.848], [3.118, 7.412, 6.263], [2.721, 8.101, 1.7], [9.344, 5.189, 0.985], [7.556, 1.328, 6.436], [1.915, 10.393, 1.938], [4.997, 9.187, 6.992], [0.324, 7.483, 1.028], [2.801, 3.035, 1.049], [0.403, 4.76, 4.915], [10.554, 9.877, 4.094], [2.522, 9.553, 4.406], [4.624, 0.203, 5.171], [10.367, 0.445, 7.322], [3.182, 6.362, 8.797], [0.408, 8.539, 6.207], [8.302, 8.912, 6.924], [7.054, 10.305, 1.572], [10.449, 1.688, 5.062], [1.981, 1.027, 10.455], [8.875, 2.046, 8.73], [10.464, 7.888, 8.614], [5.219, 1.85, 7.214], [0.148, 3.253, 2.784], [4.738, 8.713, 0.394], [9.181, 5.292, 8.702], [2.136, 8.468, 9.772], [5.0, 9.206, 3.164], [6.705, 7.573, 1.571], [5.918, 3.803, 5.172], [8.731, 6.564, 5.795], [6.341, 7.782, 4.977], [10.011, 0.709, 1.899], [7.817, 3.011, 1.08], [1.129, 6.044, 7.03], [0.813, 7.0, 3.84], [8.564, 8.325, 10.217], [0.974, 5.536, 9.722]], "Zr": [[9.757, 6.692, 10.165], [6.977, 5.42, 4.954], [1.641, 3.024, 4.994], [0.891, 8.634, 2.617]]}}, "run_times": ["melt and quench on the learned potential PET-MAD-S 1.6 (with VASP's single points, to correct its pressure), 6 runs (99 to 102 atoms): 6,508 to 8,771 s each on 4 vCPUs (AMD EPYC).", "r²SCAN+rVV10 relaxation in VASP, 6 runs (99 to 102 atoms): 244 to 1,533 s each on 16 vCPUs (AMD EPYC, Intel Xeon).", "r²SCAN response to a field in VASP, 4 runs (99 to 102 atoms): 1,252 to 1,990 s each on 16 vCPUs (AMD EPYC, Intel Xeon).", "r²SCAN+rVV10 force constants in VASP, 4 runs (99 to 102 atoms): 608 to 1,003 s each on 16 vCPUs (AMD EPYC, Intel Xeon).", "r²SCAN+rVV10 elastic constants in VASP, 6 runs (99 to 102 atoms): 886 to 2,136 s each on 16 vCPUs (AMD EPYC, Intel Xeon).", "HSE06 levels in VASP, 4 runs (99 to 102 atoms): 185 to 416 s each on 16 vCPUs (AMD EPYC, Intel Xeon).", "r²SCAN optical spectrum in VASP, 4 runs (99 to 102 atoms): 508 to 844 s each on 16 vCPUs (AMD EPYC, Intel Xeon)."]}